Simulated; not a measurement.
{"formula": "C12H13N3O3", "space_group": "P-1", "property": "spin–orbit splittings at the band edges", "method": {"name": "r²SCAN with spin–orbit coupling", "program": "dft", "known_error": "In our tests on 11 semiconductors with no atom heavier than tellurium, r²SCAN's split-off energies were typically 5% under the measured ones (in Carrier and Wei, arXiv:cond-mat/0403409), while its gaps are usually too narrow, and its spin splittings have had only one test against measurement (Sakano et al., arXiv:1205.3005)."}, "notes": ["The bands, and so the gap, were made self-consistent with spin–orbit coupling, with no atom moved.", "The crystal has an inversion, which with time reversal keeps every level twofold, so no band's spins are split.", "Coordinates of k are in the reciprocal axes of the conventional cell."], "caution": "The crystal's structure or ground state is in some doubt; see the notes after the results.", "values": {"r²SCAN_gap_without_the_coupling_eV": 1.74, "r²SCAN_gap_with_the_coupling_eV": 1.74, "valence_top_at": "zone-boundary point k = (0, 0.5, 0)", "conduction_bottom_at": "zone-boundary point k = (0.5, 0, 0)", "valence_spin_splitting_meV": 0, "valence_spin_splitting_coefficient_α_eV_Å": 0, "conduction_spin_splitting_meV": 0, "conduction_spin_splitting_coefficient_α_eV_Å": 0}, "structure": {"cell": {"a": 6.61, "b": 8.842, "c": 9.577, "alpha": 95.72, "beta": 101.54, "gamma": 92.63}, "sites": [["C", "2i", 0.1641, 0.2272, 0.0653], ["C", "2i", 0.17, 0.1197, 0.1617], ["C", "2i", 0.2245, 0.3795, 0.1133], ["C", "2i", 0.1904, 0.8893, 0.3769], ["C", "2i", 0.1857, 0.6923, 0.5459], ["C", "2i", 0.235, 0.1627, 0.3097], ["C", "2i", 0.2399, 0.0508, 0.411], ["C", "2i", 0.2905, 0.4233, 0.2598], ["C", "2i", 0.2274, 0.6706, 0.6862], ["C", "2i", 0.2948, 0.3168, 0.3572], ["C", "2i", 0.2793, 0.9608, 0.6152], ["C", "2i", 0.3209, 0.9335, 0.7568], ["H", "2i", 0.1115, 0.1921, 0.9517], ["H", "2i", 0.1146, 0.2961, 0.7602], ["H", "2i", 0.1245, 0.0013, 0.1237], ["H", "2i", 0.1325, 0.6027, 0.4592], ["H", "2i", 0.2228, 0.4634, 0.038], ["H", "2i", 0.2158, 0.5589, 0.7222], ["H", "2i", 0.2788, 0.2552, 0.6731], ["H", "2i", 0.3399, 0.5416, 0.2971], ["H", "2i", 0.3462, 0.3518, 0.4711], ["H", "2i", 0.3037, 0.7707, 0.1391], ["H", "2i", 0.3312, 0.7712, 0.8968], ["H", "2i", 0.3792, 0.0232, 0.843], ["H", "2i", 0.4792, 0.286, 0.8787], ["O", "2i", 0.1365, 0.8028, 0.2606], ["O", "2i", 0.2546, 0.3293, 0.7514], ["O", "2i", 0.3956, 0.7563, 0.0709], ["N", "2i", 0.2142, 0.837, 0.5096], ["N", "2i", 0.2942, 0.0893, 0.5548], ["N", "2i", 0.2954, 0.791, 0.7893]], "relaxed_in": "r²SCAN+rVV10", "starting_structure": "a measured one from the Crystallography Open Database"}, "ground_state": {"method": "r²SCAN+rVV10", "program": "dft", "energy_above_hull_meV_per_atom": 179, "magnetic_order": "none"}, "notes_on_the_results": {"notes": ["Without the coupling, neither edge is a threefold level that lies clear of the other bands, so no split-off energy is given.", "The remaining notes are on the crystal's structure and ground state.", "Its volume ends 7% smaller than in the measured structure from which it began. The calculation leaves out thermal and zero-point expansion.", "In our tests on crystals of molecules, so narrow a gap in r²SCAN+rVV10 was typically 25 to 40% narrower than HSE06's, which may itself be too narrow."]}, "run_times": {"this_property": ["r²SCAN single point, 2 runs (62 atoms): 5 s (24 k-points) and 13 s (72 k-points) on 16 vCPUs (AMD EPYC).", "r²SCAN single point with band energies, 2 runs (62 atoms, 24 k-points): 17 s (bands at 30 k-points) and 50 s (bands at 86 k-points) on 16 vCPUs (Intel Xeon).", "r²SCAN+SOC single point with band energies (62 atoms, 24 k-points, with a search for the band edges over many further k-points): 55 s on 16 vCPUs (Intel Xeon).", "Together these used 37 vCPU-minutes."]}}